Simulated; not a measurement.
{"property": "adsorption energy", "adsorbate": "OsO4", "adsorbate_name": "osmium tetroxide", "adsorbate_formula": "O4Os", "surface": "α-cristobalite SiO₂(101) with 4.9 single silanols per nm²", "series": ["Adsorption of OsO4 on the metals, nitrides and oxides that meet in selective deposition, changing the surface"], "definition": "The energy of the slab with one adsorbate, less those of the relaxed clean slab and the free adsorbate, so that a negative one means binding. It has no zero-point, thermal or spin–orbit term.", "method": "Plane-wave PAW DFT, with a dipole correction and Gaussian smearing of 0.01 eV, extrapolated to none. r²SCAN+rVV10 relaxed the slabs at a cutoff of 570 eV with the Γ point. rev-vdW-DF2, RPBE-D3, HSE06-D3 and ωB97M-V are self-consistent single points on those structures, at 510 eV (570 for ωB97M-V). D3 is the dftd3 library's, with zero damping for RPBE and Becke–Johnson damping for HSE06. The free adsorbate is in a box, at Γ. The DFT code's cutoffs are the middle of a smooth edge, and its single points have its search for lower electronic states. The slab's runs have no spin, and that with the adsorbate was tested for a magnetic state.", "slab": "The slab was cut from the bulk crystal, with two sheets of tetrahedra. Its lowest layers are held at the bulk's places, and their cut bonds are capped with H. Its top was annealed with the learned potential PET-MAD-S 1.6, and r²SCAN+rVV10 then chose among several forms. Its cell has 64 O, 32 Si and 16 H, and one adsorbate on one side, which is 0.61 per nm².", "search": "The learned potential PET-MAD with D3 and another learned potential proposed poses from 208 starts and 48 further moves. DFT took a few steps in 10 trials, and went on to relax 4. The search was for the whole molecule, and didn't look for its reactions, whose products may lie much lower. Starts were put in contact, so a barrier may lie between the gas and a structure here.", "known_errors": "Against 14 measured energies of small molecules on hydroxylated silica, r²SCAN+rVV10 failed our check. It missed them by 0.51 eV on average (95% of their mean), mostly binding too strongly, and changes between like cases by 0.30 eV (326%). The other methods' errors in the energies were 83% in rev-vdW-DF2, 78% in RPBE-D3, 101% in HSE06-D3 and 93% in ωB97M-V. All but one of those cases set a powder against the best site of a small patch of glass, which has deep hollows and strained Si. They leave out additions across a Si–O bond, by a rule made after the first results. On quartz, the one crystal, r²SCAN+rVV10's error was 5%. None of those adsorbates had Os. In 76 adsorptions of molecules on silicon and, less often, its oxide and nitride, mostly weak ones, the mean differences from our values corrected to CCSD(T) were 8% (0.05 eV) for r²SCAN+rVV10, 10% for rev-vdW-DF2, 12% for ωB97M-V, 15% for RPBE-D3 and 17% for HSE06-D3. In 70 random cases, two searches that were at least as thorough as this one differed by over 0.05 eV in five (by up to 1.2 eV, or about 50%), and in a sixth only one of them found a minimum with the molecule whole. So a lower structure is missed in a few per cent or more. In 25 cases, 1.3 to 2 times the area moved the energy by 0.02 eV on average (1%), and 0.19 at most. In 27 cases on nine crystalline faces, a slab half as thick again moved it by 0.01 eV on average (1%) and 0.08 at most, but on rutile TiO₂(110) the thickness moved it by up to 0.3 eV (12%).", "adsorption_energy_eV": {"r²SCAN+rVV10": -0.47, "rev-vdW-DF2": -0.34, "RPBE-D3": -0.34, "HSE06-D3": -0.48, "ωB97M-V": -0.42}, "agreement": "The 5 functionals agree on the sign. They span 0.14 eV, or 30% of r²SCAN+rVV10's value.", "in_r²SCAN+rVV10": {"geometry": {"about": "A bond here is a distance within 0.4 Å of the sum of two covalent radii, or 0.3 Å with H, and a partial one within about 0.7 Å.", "binding": "Its Os is near enough to the surface's O for a long or partial bond. It accepts 2 hydrogen bonds.", "bonds_to_the_surface": {"adsorbate Os (which had bonds to 4 O) to surface O (which had bonds to 1 H and 1 Si)": {"ang": [2.78], "bond_index_ICOBI": [0.06]}}, "hydrogen_bonds_ang": [{"surface O–H···O": 1.99}, {"surface O–H···O": 2.04}], "height_of_its_lowest_O_over_the_outermost_O_ang": 1.28, "its_most_changed_bonds_free_and_adsorbed_ang": {"Os–O": [[1.698, 1.707], [1.698, 1.706], [1.698, 1.693], [1.698, 1.694]]}, "largest_move_in_the_slab_but_for_H_ang": {"O": 0.24}, "shortest_distance_to_its_periodic_images_ang": 10.23}, "parts_of_the_energy_eV": {"straining_the_slab": 0.08, "straining_the_adsorbate": 0.07, "joining_the_two_in_those_shapes": -0.62}, "rVV10's_term_within_the_whole_eV": -0.18, "bader_charges_e": {"net_on_the_adsorbate's_atoms": -0.01, "at_its_closest_bonds_before_and_after": {"adsorbate Os (which had bonds to 4 O)": [2.8, 2.83], "surface O (which had bonds to 1 H and 1 Si)": [-1.45, -1.45]}}, "dipole_of_the_free_adsorbate_debye": 0.0, "shift_of_the_vacuum_level_on_adsorption_eV": -0.08, "vibrations": {"about": "Harmonic and unscaled. The slab is fixed. Modes against the surface are rough, and those under 100 cm⁻¹ aren't listed.", "free_per_cm": [1025, 1003, 1001, 1001, 348, 348, 344, 344, 344], "adsorbed_per_cm": [1022, 1005, 987, 975, 371, 369, 340, 336, 332, 124, 108], "change_of_zero_point_energy_on_adsorption_eV": 0.02}, "other_relaxed_structures": [{"binding": "No atom of it is within bonding distance of the surface. It accepts 2 hydrogen bonds.", "energy_from_the_same_zero_eV": -0.46}, {"binding": "No atom of it is within bonding distance of the surface, and it has no ordinary hydrogen bond.", "energy_from_the_same_zero_eV": -0.41}], "structure": {"about": "In Å, from the slab's nearest atom, with z along the outward normal.", "cell_ang": [[12.857, 0.0, 0.0], [-2.052, 12.692, 0.0], [0.0, 0.0, 25.0]], "adsorbate": ["Os 2.00 -2.05 1.93", "O 3.66 -2.14 2.25", "O 1.24 -1.64 3.39", "O 1.36 -3.57 1.47", "O 1.61 -0.82 0.82"], "nearest_atoms_of_the_slab": ["H 0.00 0.00 0.00", "H 0.02 -3.53 -0.07", "H 3.27 -3.75 -0.48", "O 3.22 -2.78 -0.46", "O -0.37 -3.00 -0.78", "O -0.68 0.55 -0.42", "O 2.07 -1.18 -2.23", "Si 3.41 -2.02 -1.89", "Si -0.34 1.20 -1.86", "O 3.51 -6.04 -0.84"]}}, "orbital_levels_from_the_vacuum_eV": {"about": "A thin slab's edges differ from a thick crystal's, and may be those of either face. An empty level within 1.2 eV of the vacuum is left out.", "r²SCAN+rVV10": {"clean_slab_over_the_whole_zone": {"highest_filled": -8.31, "lowest_empty": -1.59}, "free_adsorbate": {"highest_filled": -9.3, "lowest_empty": -4.87}, "with_the_adsorbate_on_the_mesh": {"highest_filled": -8.2, "lowest_empty": -5.05, "shares_of_those_on_the_adsorbate": [0.0, 0.98]}}, "HSE06": {"clean_slab_over_the_whole_zone": {"highest_filled": -9.17, "lowest_empty": -1.4}, "free_adsorbate": {"highest_filled": -10.13, "lowest_empty": -4.65}, "with_the_adsorbate_on_the_mesh": {"highest_filled": -9.07, "lowest_empty": -4.81, "shares_of_those_on_the_adsorbate": [0.0, 0.98]}}}, "runs_below": "They are those on the slab with its adsorbate, and any that ran out of memory. The references' had like inputs, and are left out with their warnings. The first steps were stopped after six on purpose, which the DFT code can call a failure.", "run_times": ["relaxations with a learned potential, and not DFT (117 atoms): 19 s on one shared H100.", "search for poses with the learned potential PET-MAD-S 1.6.0 and D3 (117 atoms): 1,823 s on 16 vCPUs (AMD EPYC).", "r²SCAN+rVV10 first steps from several poses in the DFT code, 3 runs (117 atoms): 147 to 300 s each on 8 vCPUs (AMD EPYC).", "r²SCAN+rVV10 relaxation, 3 runs (117 atoms): 58 to 195 s each on 8 vCPUs (AMD EPYC, Intel Xeon).", "r²SCAN+rVV10 forces at displaced structures, for vibrations, in the DFT code (117 atoms): 890 s on 8 vCPUs (AMD EPYC).", "r²SCAN+rVV10 single point, 3 runs (117 atoms): 248 to 384 s each on 8 vCPUs (AMD EPYC).", "rev-vdW-DF2 and RPBE single points (117 atoms): 25 s on 8 vCPUs (AMD EPYC).", "HSE06 single point (117 atoms): 12 s on one H200.", "ωB97M-V single point (117 atoms): 19 s on one H200."]}